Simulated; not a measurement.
{"formula": "ZrNi2Al3", "space_group": "P6/mmm", "property": "plasma frequency and Fermi velocity", "method": {"name": "r²SCAN", "program": "The DFT code and BoltzTraP2 26.3.1", "known_error": "In our tests on 28 metals, its plasma frequencies missed the measured ones by 13% in the median and were mostly too high, most of all in the magnets Fe and FeSn, at 1.7 and 2.6 times the measured."}, "notes": ["BoltzTraP2 interpolated the bands from 189 irreducible k-points. The sums over the Fermi surface are at 300 K, without spin–orbit coupling. The plasma frequency is Drude's, unscreened. All electrons are taken to have one mean free path λ, which isn't calculated. Correlations that make electrons heavier are left out."], "values": {"plasma_frequency_eV": 4.44, "rms_fermi_velocity_1e5_m_per_s": 5.27, "resistivity_times_mean_free_path_1e-16_ohm_m2": 13.9, "lowest_plasma_frequency_eV": 4.31, "highest_plasma_frequency_eV": 4.68, "resistivity_times_mean_free_path_along_best_axis_1e-16_ohm_m2": 13.7, "resistivity_times_mean_free_path_along_worst_axis_1e-16_ohm_m2": 13.9}, "structure": {"cell": {"a": 5.085, "c": 3.905}, "sites": [["Zr", "1a", 0, 0, 0], ["Ni", "2c", "1/3", "2/3", 0], ["Al", "3g", 0.5, 0, 0.5]], "relaxed_in": "r²SCAN", "starting_structure": "a calculated one from the Alexandria database"}, "ground_state": {"method": "r²SCAN", "program": "dft", "energy_above_hull_meV_per_atom": 56, "magnetic_order": "none"}, "notes_on_the_results": {"notes": ["The plasma frequency is 4.31 eV in the ab plane and 4.68 along c, with a root mean square of 4.44. On their own k-mesh, these sums have 0.40 states per eV and atom at the Fermi level.", "The resistivity times λ is 13.9 × 10⁻¹⁶ Ω m² in the ab plane and 13.7 along c, with a harmonic mean of 13.9."]}, "run_times": {"this_property": ["r²SCAN single point with band energies, 3 runs (6 atoms, 640 k-points): from 7 s (bands at 84 k-points) to 14 s (bands at 320 k-points) on 4 vCPUs (AMD EPYC), summing to 30 s.", "BoltzTraP2, band interpolation and Boltzmann transport, 2 runs (6 atoms, 4 bands): 6 s (84 irreducible k-points) and 7 s (189 irreducible k-points) on 4 vCPUs (Intel Xeon).", "Together these used 2.9 vCPU-minutes."]}}